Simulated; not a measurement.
{"formula": "Ba4Nb3O12", "space_group": "P6_3mc", "property": "surface energy and work function", "of": {"face": "(1 0 -1 1)", "terminations": ["BaO2 (out of BaO4), with BaO at 0.28 Å beneath it as cut", "Ba, with 2 O (out of BaO4) at 0.09 Å and 2 O at 0.42 Å beneath it as cut"]}, "method": {"name": "r²SCAN on a slab", "program": "dft"}, "notes": ["The cut isn't flat, but goes round some atoms.", "The cut breaks 27.6 Ba–O (2.72 to 3.34 Å) and 4.3 Nb–O (1.99 to 2.23 Å) bonds per nm², for the two new faces together.", "The slab's two sides differ, so its energy and stress are their means, and any pair of numbers is in the order of the terminations.", "The slab is bare and stoichiometric. A learned potential (PET-OMat) chose its cut and starting positions, from which r²SCAN relaxed it, with its middle held.", "The remaining notes are on the crystal's structure and ground state.", "r²SCAN can give a metal moments that are too large, or that the real one lacks, and can choose the wrong order."], "caution": "Some of these results are doubtful; see the notes after them.", "structure": {"cell": {"a": 5.837, "c": 19.18}, "sites": [["Ba", "2a", 0, 0, 0], ["Ba", "2b", "1/3", "2/3", 0.137], ["Ba", "2b", "1/3", "2/3", 0.362], ["Ba", "2b", "1/3", "2/3", 0.7364], ["Nb", "2a", 0, 0, 0.295], ["Nb", "2b", "1/3", "2/3", 0.5569], ["Nb", "2b", "1/3", "2/3", 0.9284], ["O", "6c", 0.1632, 0.8368, 0.2509], ["O", "6c", 0.1701, 0.8299, 0.8689], ["O", "6c", 0.1765, 0.8235, 0.6073], ["O", "6c", 0.4974, 0.5026, 0.9859]], "relaxed_in": "r²SCAN", "starting_structure": "a calculated one from the Materials Project", "slab": {"atoms": 114, "thickness_A": 14.7, "surface_cell": {"a": 5.84, "b": 20.05, "gamma": 81.6}}}, "values": {"mean_surface_energy_J_per_m2": null, "work_function_eV": null}, "ground_state": {"method": "r²SCAN", "program": "dft", "energy_above_hull_meV_per_atom": 84, "magnetic_order": "ferromagnetic", "kind_of_order_is_decided_in_this_method": false}, "notes_on_the_results": {"notes": ["More than 3.5 Å below the face, neighbouring atoms move 0.8 Å against each other as the slab relaxes, so it may no longer be a piece of this crystal. So its figures are unreliable, and none is given as a value.", "The remaining notes are on the crystal's structure and ground state.", "The magnetic order is undecided, since a rougher run with opposed spins, which are slight within the atomic spheres, ended near or below parallel spins and wasn't followed up.", "The ground state's Fermi level lies about 0.2 eV below a gap of about 3.3 eV, with 2 holes between them for every 38 atoms. The crystal's carriers and moments are those of holes in its anions' p bands. A functional without exact exchange spreads such holes too far, and so can a hybrid on the same symmetric structure. A real crystal would probably trap them, on single anions or in bonds between two, and not be a magnetic metal."], "on_the_method": {"known_error": "None applies, since it gives no value."}}, "run_times": {"this_property": ["The learned potential PET-OMat, first guess at the structure, which DFT may not use (38 atoms): 10 s on 4 vCPUs (AMD EPYC).", "The learned potential PET-OMat, screening and relaxations of candidate slabs, 6 runs: from 9 s (at most 96 atoms) to 16 min (at most 176 atoms, 8 faces) on 16 vCPUs, summing to 32 min.", "r²SCAN relaxation in a fixed cell (38 atoms, 49 k-points, spin-polarised, cell with vacuum, 5 steps): 6 s on one H100 GPU.", "r²SCAN single point, 2 runs (38 atoms, spin-polarised): 4.8 min (400 k-points) and 6.3 min (100 k-points, cell with vacuum) on 4 vCPUs (Intel Xeon).", "r²SCAN relaxation in a fixed cell, 4 runs (114 atoms, 14 k-points, spin-polarised, cell with vacuum): from 18 min (10 steps) to 43 min (24 steps) on 16 vCPUs (AMD EPYC), summing to 1.8 h.", "r²SCAN single point, 3 runs (114 atoms, 30 k-points, spin-polarised, cell with vacuum): 9.7 to 13 min each on 32 vCPUs (AMD EPYC), summing to 33 min.", "r²SCAN single point, 3 runs (spin-polarised): from 4.8 min (38 atoms, 390 k-points) to 15 min (114 atoms, 30 k-points, cell with vacuum) on 16 vCPUs (AMD EPYC), summing to 27 min.", "Together these used 63 vCPU-hours and 6 s of an H100.", "These runs were for 5 cuts of its faces together."]}}